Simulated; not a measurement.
{"formula": "C16H12F3NO4", "space_group": "P-1", "property": "relaxed structure and formation energy", "method": {"name": "r²SCAN+rVV10", "program": "dft", "known_error": "On molecular and organic crystals with hydrogen in our tests, none with a Hubbard U, it put 14 formation energies 0.1 eV per atom below their measured enthalpies, and made volumes 5% too small, on average. Its competing phases and elements may have used any of our builds. Put on one zero, their energies agreed within 0.13 meV per atom in nine of ten, but about one magnetic run in fifty ended in another state."}, "notes": ["The hull is built from a list of measured and predicted phases of these elements, in the same method. Most of those were relaxed by a learned potential and then loosely by DFT, which in a few left the potential's cell as it was.", "The formation energy leaves out zero-point energy, which matters with so much hydrogen, and in our tests those of compounds rich in N–H bonds lay 0.06 to 0.19 eV per atom below their measured enthalpies.", "The cohesive energy is relative to free atoms, and not to free molecules.", "An organic compound can lie far above the hull and still keep, since its bonds change only over high barriers.", "The groups are judged by their atoms' distances, and leave out bonds to metals.", "A label such as C1 counts that element's sites, in the structure's order.", "The formation energy is relative to graphite, H₂ molecules, O₂ molecules, N₂ molecules and F₂ molecules.", "Our list of phases has no other structure of this formula, so none was compared.", "In a crystal of molecules, the gap in r²SCAN+rVV10 was typically 35 to 45% narrower than by G₀W₀ in our tests."], "structure": {"cell": {"a": 6.994, "b": 8.404, "c": 12.387, "alpha": 78.86, "beta": 76.9, "gamma": 72.76}, "sites": [["C", "2i", 0.0043, 0.0178, 0.2684], ["C", "2i", 0.0514, 0.111, 0.1596], ["C", "2i", 0.0526, 0.7682, 0.4037], ["C", "2i", 0.0902, 0.3005, 0.9285], ["C", "2i", 0.1097, 0.8506, 0.2998], ["C", "2i", 0.125, 0.3808, 0.8207], ["C", "2i", 0.157, 0.9041, 0.6521], ["C", "2i", 0.1712, 0.0439, 0.0691], ["C", "2i", 0.2069, 0.1363, 0.958], ["C", "2i", 0.211, 0.9932, 0.5501], ["C", "2i", 0.2766, 0.3008, 0.7389], ["C", "2i", 0.2936, 0.3904, 0.6233], ["C", "2i", 0.3583, 0.057, 0.8753], ["C", "2i", 0.3671, 0.3652, 0.2845], ["C", "2i", 0.3937, 0.138, 0.767], ["C", "2i", 0.4275, 0.4191, 0.1565], ["H", "2i", 0.0238, 0.7557, 0.8476], ["H", "2i", 0.0321, 0.6366, 0.0106], ["H", "2i", 0.0328, 0.5057, 0.7962], ["H", "2i", 0.1309, 0.6415, 0.4335], ["H", "2i", 0.1539, 0.214, 0.4451], ["H", "2i", 0.2385, 0.7835, 0.2446], ["H", "2i", 0.2388, 0.7734, 0.6699], ["H", "2i", 0.2469, 0.9101, 0.0764], ["H", "2i", 0.3349, 0.9397, 0.4865], ["H", "2i", 0.4282, 0.3708, 0.4713], ["H", "2i", 0.4477, 0.9297, 0.8966], ["H", "2i", 0.5094, 0.0725, 0.7046], ["O", "2i", 0.1747, 0.525, 0.598], ["O", "2i", 0.2851, 0.2474, 0.3115], ["O", "2i", 0.4178, 0.4449, 0.3439], ["O", "2i", 0.4413, 0.3096, 0.5496], ["N", "2i", 0.1065, 0.1534, 0.5243], ["F", "2i", 0.3254, 0.3713, 0.0947], ["F", "2i", 0.3722, 0.653, 0.8771], ["F", "2i", 0.3997, 0.5861, 0.1294]], "relaxed_in": "r²SCAN+rVV10", "before_relaxation": {"source": "a measured one from the Crystallography Open Database", "space_group": "P-1", "cell": {"a": 7.258, "b": 8.427, "c": 12.609, "alpha": 77.86, "beta": 75.53, "gamma": 72.83}, "sites": [["C", "2i", 0.0029, 0.0184, 0.2704], ["C", "2i", 0.0487, 0.1115, 0.1601], ["C", "2i", 0.0527, 0.7716, 0.4071], ["C", "2i", 0.0878, 0.2976, 0.9283], ["C", "2i", 0.1087, 0.8537, 0.303], ["C", "2i", 0.1228, 0.376, 0.8204], ["C", "2i", 0.1566, 0.9061, 0.6516], ["C", "2i", 0.1669, 0.0455, 0.0724], ["C", "2i", 0.2031, 0.1363, 0.9597], ["C", "2i", 0.2077, 0.9953, 0.5494], ["C", "2i", 0.2726, 0.297, 0.7408], ["C", "2i", 0.2925, 0.3858, 0.6247], ["C", "2i", 0.3527, 0.0581, 0.8794], ["C", "2i", 0.3662, 0.3649, 0.2874], ["C", "2i", 0.3879, 0.1371, 0.7708], ["C", "2i", 0.4283, 0.4214, 0.161], ["H", "2i", 0.0107, 0.7712, 0.85], ["H", "2i", 0.0149, 0.647, 0.0183], ["H", "2i", 0.0439, 0.4852, 0.8001], ["H", "2i", 0.1252, 0.6606, 0.4291], ["H", "2i", 0.144, 0.205, 0.458], ["H", "2i", 0.2189, 0.7991, 0.2529], ["H", "2i", 0.2289, 0.7935, 0.6695], ["H", "2i", 0.2334, 0.9297, 0.0838], ["H", "2i", 0.3177, 0.9449, 0.4974], ["H", "2i", 0.429, 0.351, 0.488], ["H", "2i", 0.4316, 0.9488, 0.8994], ["H", "2i", 0.4904, 0.0822, 0.7171], ["O", "2i", 0.1818, 0.5206, 0.5986], ["O", "2i", 0.2773, 0.2539, 0.3132], ["O", "2i", 0.4212, 0.4366, 0.3457], ["O", "2i", 0.435, 0.3024, 0.5528], ["N", "2i", 0.1038, 0.1527, 0.5223], ["F", "2i", 0.3357, 0.3732, 0.0999], ["F", "2i", 0.3782, 0.6464, 0.8724], ["F", "2i", 0.3992, 0.5872, 0.1353]]}}, "values": {"formation_energy_eV_per_atom": -0.444, "energy_above_hull_meV_per_atom": 245, "cohesive_energy_eV_per_atom": 5.17, "band_gap_eV": 2.1, "gap_is_direct": false, "least_direct_gap_eV": 2.24, "density_g_per_cm3": 1.68, "volume_Å3_per_atom": 9.32, "magnetic_order": "none", "covalent_groups_of_non_metals_per_formula_unit": {"C14H12NO2": 1, "C2F3O2": 1}, "dimensions_of_bonding": 0, "is_polar": false, "nearest_neighbours_Å": {"H–O": 1.02, "H–N": 1.05, "C–H": 1.08, "C–O": 1.22, "C–F": 1.34, "C–C": 1.35}, "neighbours": {"C1, C9 and C11": "3 C at 1.39 to 1.48 Å", "C2, C4, C5, C6, C7, C8, C13 and C15": "1 H at 1.08 to 1.09 Å and 2 C at 1.35 to 1.45 Å (C–C–C 120 to 125°)", "C3 and C10": "1 H at 1.08 Å, 1 N at 1.34 to 1.35 Å and 1 C at 1.37 Å (N–C–C 120°)", "C12 and C14": "2 O at 1.22 to 1.33 Å (123 to 130° apart) and 1 C at 1.48 to 1.56 Å", "C16": "3 F (2 at 1.34 and 1 at 1.35 Å) and 1 C at 1.56 Å", "H1, H2, H3, H4, H6, H7, H8, H9, H11 and H12": "1 C at 1.08 to 1.09 Å", "H5": "1 N at 1.05 Å, facing 1 O at 1.72 Å (N–H···O 161°)", "H10": "1 O at 1.02 Å, facing 1 O at 1.59 Å (O–H···O 173°)", "O1, O2 and O3": "1 C at 1.22 to 1.25 Å", "O4": "1 H at 1.02 Å and 1 C at 1.33 Å", "N": "1 H at 1.05 Å and 2 C at 1.34 and 1.35 Å (C–N–C 122°)", "F1, F2 and F3": "1 C at 1.34 to 1.35 Å"}, "lowest_mixture_of_other_formulas": [{"formula": "C", "share_of_atoms": 0.431}, {"formula": "(H3O)F", "space_group": "Pnma", "share_of_atoms": 0.278, "formation_energy_eV_per_atom": -1.363, "structure_is_from": "the Materials Project"}, {"formula": "NH4HCO3", "space_group": "Pccn", "share_of_atoms": 0.139, "formation_energy_eV_per_atom": -0.965, "structure_is_from": "the Materials Project"}, {"formula": "NH4HF2", "space_group": "Pmna", "share_of_atoms": 0.111, "formation_energy_eV_per_atom": -1.183, "structure_is_from": "the Materials Project"}, {"formula": "H2O", "space_group": "R-3", "share_of_atoms": 0.042, "formation_energy_eV_per_atom": -1.067, "structure_is_from": "the Materials Project"}], "energy_above_that_mixture_meV_per_atom": 245}, "measured": ["Measured at 100 K: a = 7.258 Å, b = 8.427 Å, c = 12.609 Å, α = 77.86°, β = 75.53° and γ = 72.83° (Kole et al., CrystEngComm, 2012; COD 7214813). The relaxed volume is 4.9% smaller. In the measured cell, the relaxed fractional coordinates put every atom but H within 0.12 Å of its measured place, and every H within 0.24 Å. A measured place of H is often rough, above all where it was found with X-rays, which hardly see H and put it too near the atom that it is bonded to."], "notes_on_the_results": {"notes": ["DFT reaches this structure both by itself and after a learned potential has taken the relaxation's first steps. No distortion of lower symmetry was looked for, except any that an order of spins or orbitals brings, so the crystal may be unstable against one.", "The strongest bonds, judged by their lengths, form separate C₁₄H₁₂O₂N and C₂O₂F₃ groups, and the shortest contact between those is H–O at 1.59 Å. Between atoms other than H it is O–O at 2.60 Å.", "No moments survive from a start with parallel spins.", "The band gap is indirect, from the zone-boundary point k = (0, 0.5, 0) to the zone-boundary point k = (0.5, 0.5, 0.5). The least direct gap lies at a point near k = (0.28, 0.51, 0.23). Here k is in the reciprocal axes of the conventional cell."]}, "run_times": {"relaxation_and_ground_state": ["The learned potential PET-MAD, first guess at the structure, which DFT may not use (72 atoms): 26 s on 4 vCPUs (Intel Xeon).", "r²SCAN+rVV10 single point, 2 runs (72 atoms, 18 k-points, spin-polarised): 22 to 24 s each on 16 vCPUs (Intel Xeon).", "r²SCAN+rVV10 relaxation, 4 runs (72 atoms): from 11 s (18 k-points, 2 steps) to 84 s (72 k-points, 2 steps) on 16 vCPUs, summing to 3.4 min.", "r²SCAN+rVV10 single point with band energies, 3 runs (72 atoms, 18 k-points): from 12 s (bands at 15 k-points) to 32 s (bands at 95 k-points) on 16 vCPUs (AMD EPYC), summing to 71 s.", "Together these used 87 vCPU-minutes."]}}